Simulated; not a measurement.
{"property": "formation energy and charge levels of a defect in a 2D semiconductor or insulator", "host": "monolayer InSe (GaSe type)", "formula": "InSe", "defect": "an adatom of Ge", "symbol": "Ge_ad", "series": ["Adatoms on monolayer InSe, with what is put in changing", "Monolayers with Ge as an adatom, with the host changing"], "method": "Plane-wave PAW DFT in our DFT code, on a free-standing monolayer that repeats only in its plane, with no symmetry and no vibrations. r²SCAN+rVV10 made 114 rough relaxations in a cell of 36 sites at one k-point, from different sites, remade bonds, random moves and net spins, and from the lowest neutral shapes among 120 relaxations in a learned potential. The search had no starts from the learned potential PET-MAD. In 3,051 other cases its starts gave a neutral form over 0.1 eV (4% of a typical gap) below the other first starts' in 1.0%, and such a form of another defect in 2.4%. That test covered only neutral states. r²SCAN+rVV10 relaxed the lowest few at each charge in the main cell of 144 sites at Γ, and HSE06, which has no dispersion here, relaxed the lowest few of those, and each charge's shape at the next. r²SCAN+rVV10 also tried HSE06's lowest. rev-vdW-DF2 relaxed only r²SCAN+rVV10's lowest, or failing that HSE06's. Each of these three functionals has its own lattice, which is held. Forces were brought under 0.025 eV/Å. The charges from −2 to +2 were tried. The screened hybrid is a single point on HSE06's structure. It is r²SCAN with a share of exact exchange that follows the sheet's calculated screening, from 14% at short range to 100% at long range. Spin–orbit coupling is only in the values that name it, which are single points with any moment along the normal. Each listed charge's lowest state in the main cell was tested by our DFT code's search for lower electronic states. A charged cell is corrected to a lone defect by our own form of the dielectric-slab correction (after Komsa and others, Phys. Rev. X 4, 031044), with r²SCAN+rVV10's static polarisabilities and the far atoms' potentials.", "lab_check_and_known_error": "This kind missed its lab check for levels, sites and ionisation energies, and passed it for the type of doping. The levels were measured by tunnelling in Mo and W dichalcogenides on substrates, while these sheets are free, and are themselves uncertain by 0.1 to 0.35 eV. With spin–orbit shifts added, HSE06's one-electron levels missed 21 measured depths by 0.30 eV on average (14% of the gap, against a mark of 10%), mostly by being shallower, and ordered 87% of clearly different pairs rightly. Its charge transition levels missed 12 by 0.29 eV (15%), the screened hybrid's by 0.27 (14%), and both ordered only 55% rightly. HSE06 had the measured type of doping in 24 of 26 cases, and the site, shape or spin in 10 of 14, some of them measured on thicker crystals, and two hosts' ionisation energies missed by 3% on average. Before doubtful measurements were set aside those were 25 of 29, 10 of 15 and, for three hosts, 6%. No formation energy was checked against a measurement. In r²SCAN+rVV10, and mostly in Mo and W dichalcogenides, a cell about twice as large moved formation energies and levels by 0.02 eV on average (under 1% of the mean energy or gap), though a shallow carrier's can move by 0.2. In that functional VASP repeated 49 formation energies to 0.02 eV on average (0.7% of their mean size), and 99 levels to under 0.01 eV (0.3% of the gap). In 59 cases from across this kind, a search with three times the starts found an HSE06 state that was over 0.1 eV lower (4% of a typical gap) at 10 of 195 charges, by up to 0.85 eV, though at none in a Mo or W dichalcogenide.", "definitions": "A defect counts as named while its guests stay near their sites and no other atom leaves its own by most of a bond. Other defects of the same atoms, such as swaps, weren't searched in full. Charge transition levels are thermodynamic, between the lowest shapes and spins found at each charge, and include the weakly screened energy of charging a sheet in vacuum. Of the band gaps, only the screened hybrid's and G₀W₀'s have that energy too, so a level just beyond another method's edge (a negative depth) can be inside a free sheet's gap. The screened hybrid's depths can be a few tenths of an eV too large, as its gap is mostly wider than G₀W₀'s and lacks spin–orbit coupling. A substrate or a dielectric would narrow the gap, and make donors and acceptors shallower. A carrier spreads over the cell if its mean weight on the outer half of the atoms is over 60% of that on all. A charge that is only such a carrier isn't counted, and a method that doesn't hold a charge has no value for its levels. A defect that is positive at mid-gap acts as a donor, and one that is negative as an acceptor, while a neutral one may still be a deep trap. There two charges are given where a level lies within 0.1 eV, and a neutral defect's spread carrier counts as given up. The screening length is 2π times the in-plane polarisability. One-electron levels are Kohn–Sham eigenvalues above that method's valence band, aligned by the far atoms with no charge correction. They're among the ten bands on either side of the last filled one, less those that spread over the cell. Without spin or spin–orbit coupling each holds two electrons. HSE06's solid reservoirs have r²SCAN+rVV10's cells, which are scaled to its own minimum unless they hold layers, chains or molecules. In a limit that is rich in one of the host's elements, the monolayer sets the other's, and no further compound is considered. A method in which the monolayer is unstable against its elements has no such limits. Heights count from the bent sheet, and nearest atoms are in Å from the defect's middle, with z along the normal. Moments are Hirshfeld's. A small v is a vacancy.", "notes": ["In HSE06 and r²SCAN+rVV10 neutral Ge_ad is metastable, since the same atoms are lower as another defect, which is described at the end. No barrier between them was calculated, and no other neutral value is of that form.", "At the charge -2 the atoms ended in HSE06 as another defect than when neutral, or didn't settle, so the levels and the stable charges leave it out.", "In HSE06 the charge -1 is stable over less than 0.15 eV, which is within the method's error."], "host_values": {"lattice_constants_Å": {"HSE06": [4.039], "r²SCAN+rVV10": [4.007], "rev-vdW-DF2": [4.049]}, "bonds_in_HSE06_Å": {"In–Se": [2.65], "In–In": [2.8]}, "band_gap_eV": {"HSE06": 2.27, "screened hybrid": 3.18, "r²SCAN+rVV10": 2.07, "rev-vdW-DF2": 1.46, "r²SCAN+rVV10 with spin–orbit coupling": 2.05, "G₀W₀ from r²SCAN, on HSE06's structure": 3.02}, "valence_band_from_the_vacuum_eV": {"HSE06": -6.43, "screened hybrid": -6.95, "r²SCAN+rVV10": -6.27, "rev-vdW-DF2": -6.16, "r²SCAN+rVV10 with spin–orbit coupling": -6.24}, "static_screening_length_in_r²SCAN+rVV10_Å": 40.1, "carriers_trapped_by_the_perfect_sheet": {"about": "In the same cells and methods, the sheet with no defect was searched for a pair of holes or of electrons that traps itself, from joined atoms and broken bonds, and in HSE06 for a single carrier, from a few distortions. A positive depth means that they are lower trapped than in the band, and a negative one that the state is metastable. No barrier to trapping was calculated, and none of this was checked against a measurement.", "states": [{"carriers": "a hole", "structure_in_HSE06": "No bond is made or broken. The largest moment is 0.09 μB, on Se.", "transition": "(+1/0)", "above_the_valence_band_eV": {"HSE06": -0.24, "screened hybrid": 0.2}}, {"carriers": "two holes", "structure_in_HSE06": "One In lies 1.09 Å outwards from a site of In, with 3 Se at 2.52 Å. One In lies 1.09 Å outwards from a site of In, with 3 Se at 2.52 Å. Those two sites are 2.80 Å apart, one above the other.", "transition": "(+2/0)", "above_the_valence_band_eV": {"HSE06": -0.41, "screened hybrid": -0.05, "r²SCAN+rVV10": -0.74}}]}, "formation_energy_eV_per_formula_unit": {"HSE06": -1.29, "r²SCAN+rVV10": -1.2, "rev-vdW-DF2": -0.89}}, "formation_energy_when_neutral_eV": {"caution": "Some of these results are doubtful; see the notes after them.", "from diamond-structure Ge": {"HSE06": 2.66, "r²SCAN+rVV10": 2.79, "rev-vdW-DF2": 2.28}, "notes_on_the_results": {"caution": ["In HSE06 the neutral adatom has moved one of the sheet's atoms 1.3 Å off its site, so this isn't a plain adatom's value. At the charge 0 the same atoms were 0.2 eV lower as another defect, in HSE06, which isn't counted."]}}, "energy_released_as_the_free_neutral_atom_joins_the_sheet_eV": {"HSE06": 1.07, "r²SCAN+rVV10": 1.27, "rev-vdW-DF2": 1.55}, "charge_with_the_Fermi_level_at_mid_gap": {"HSE06": "+1", "screened hybrid": "+1", "r²SCAN+rVV10": "+1", "rev-vdW-DF2": "+1"}, "charges_stable_within_the_gap": {"HSE06": [2, 1, 0, -1], "screened hybrid": [2, 1, 0, -1]}, "charge_transition_levels": [{"transition": "(+2/+1)", "from_the_vacuum_eV": {"HSE06": -6.0, "screened hybrid": -6.17, "r²SCAN+rVV10": -6.07, "rev-vdW-DF2": -5.96, "r²SCAN+rVV10 with spin–orbit coupling": -6.07}, "above_the_valence_band_eV": {"HSE06": 0.43, "screened hybrid": 0.78, "r²SCAN+rVV10": 0.2, "rev-vdW-DF2": 0.2, "r²SCAN+rVV10 with spin–orbit coupling": 0.17}, "below_the_conduction_band_eV": {"HSE06": 1.84, "screened hybrid": 2.4, "r²SCAN+rVV10": 1.87, "rev-vdW-DF2": 1.26, "r²SCAN+rVV10 with spin–orbit coupling": 1.88}}, {"transition": "(+1/0)", "caution": "Some of these results are doubtful; see the notes after them.", "from_the_vacuum_eV": {"HSE06": -5.06, "screened hybrid": -5.08, "r²SCAN+rVV10": -5.03, "rev-vdW-DF2": -5.26, "r²SCAN+rVV10 with spin–orbit coupling": -5.03}, "above_the_valence_band_eV": {"HSE06": 1.38, "screened hybrid": 1.86, "r²SCAN+rVV10": 1.24, "rev-vdW-DF2": 0.89, "r²SCAN+rVV10 with spin–orbit coupling": 1.21}, "below_the_conduction_band_eV": {"HSE06": 0.89, "screened hybrid": 1.32, "r²SCAN+rVV10": 0.83, "rev-vdW-DF2": 0.57, "r²SCAN+rVV10 with spin–orbit coupling": 0.83}, "notes_on_the_results": {"caution": ["In HSE06 the neutral adatom has moved one of the sheet's atoms 1.3 Å off its site, so this level may join two forms. At the charge 0 the same atoms were 0.2 eV lower as another defect, in HSE06, which isn't counted."]}}, {"transition": "(0/-1)", "caution": "Some of these results are doubtful; see the notes after them.", "from_the_vacuum_eV": {"HSE06": -4.23, "screened hybrid": -4.35, "r²SCAN+rVV10": -4.36, "rev-vdW-DF2": -4.43, "r²SCAN+rVV10 with spin–orbit coupling": -4.36}, "above_the_valence_band_eV": {"HSE06": 2.2, "screened hybrid": 2.59, "r²SCAN+rVV10": 1.91, "rev-vdW-DF2": 1.72, "r²SCAN+rVV10 with spin–orbit coupling": 1.88}, "below_the_conduction_band_eV": {"HSE06": 0.07, "screened hybrid": 0.59, "r²SCAN+rVV10": 0.16, "rev-vdW-DF2": -0.26, "r²SCAN+rVV10 with spin–orbit coupling": 0.17}, "notes_on_the_results": {"caution": ["In HSE06 the neutral adatom has moved one of the sheet's atoms 1.3 Å off its site, so this isn't a plain adatom's value. At the charge 0 the same atoms were 0.2 eV lower as another defect, in HSE06, which isn't counted. At the charge -1 the same atoms were 0.5 eV lower as another defect, in HSE06, which isn't counted."]}}], "agreement_of_the_methods": "HSE06, r²SCAN+rVV10 and rev-vdW-DF2 agree on the sign of the formation energy from the elements, and span 0.51 eV, or 18% of the largest. HSE06, screened hybrid, r²SCAN+rVV10 and rev-vdW-DF2 agree on its charge at mid-gap. From the vacuum, the 4 functionals' (+2/+1) levels span 0.21 eV, or 9% of HSE06's gap. From the vacuum, the 4 functionals' (+1/0) levels span 0.23 eV, or 10% of HSE06's gap. From the vacuum, the 4 functionals' (0/-1) levels span 0.20 eV, or 9% of HSE06's gap.", "states": [{"charge": 2, "method": "HSE06", "net_spin_μB": 0, "structure": "One Ge lies 1.44 Å beyond the sheet's outer plane of atoms, in line with a site of In along the normal, with 3 Se at 2.62 Å and 1 In at 3.13 Å. The sheet bends by 0.2 Å across the cell.", "Bader_charges_e": ["Ge +0.88"], "one_electron_levels_in_the_gap_eV": {"HSE06": ["2.08: empty, 47% on Se, 39% on In, 15% on Ge", "2.14 (×2): empty, 42% on In, 31% on Se, 27% on Ge"], "r²SCAN+rVV10 with spin–orbit coupling": ["1.73 (×2): empty", "1.80 (×4): empty", "2.00 (×2): empty"]}, "charge_correction_eV": 2.82, "nearest_atoms": ["Ge 0.00 0.00 3.89", "Se 0.00 2.16 2.40", "Se 1.87 -1.08 2.40", "Se -1.87 -1.08 2.40", "In 0.00 0.00 0.76"], "next_states_found": [{"higher_by_eV": {"HSE06": 0.02}, "net_spin_μB": 0, "structure": "One Ge lies 1.37 Å beyond the sheet's outer plane of atoms, in a hollow, with 3 Se at 2.61 Å. The sheet bends by 0.2 Å across the cell."}]}, {"charge": 1, "method": "HSE06", "net_spin_μB": 1, "structure": "One Ge lies 1.73 Å beyond the sheet's outer plane of atoms, bridging two atoms, with 2 Se at 2.62 Å.", "largest_moments_μB": ["Ge 0.74"], "Bader_charges_e": ["Ge +0.53"], "one_electron_levels_in_the_gap_eV": {"HSE06": ["0.85: up, filled, 69% on Ge, 19% on Se, 12% on In"], "r²SCAN+rVV10 with spin–orbit coupling": ["0.89: filled", "1.93: empty"]}, "charge_correction_eV": 0.72, "nearest_atoms": ["Ge 0.00 0.00 4.29", "Se -0.95 1.65 2.49", "Se 0.96 -1.65 2.49", "In -1.15 -0.67 1.14", "Se 3.05 1.76 2.63", "Se -3.05 -1.76 2.59"]}, {"charge": 0, "method": "HSE06", "net_spin_μB": 0, "structure": "One Se lies 0.62 Å outwards and 1.12 Å sideways from a site of Se, with 1 Ge at 2.44 Å and 2 In at 2.66 and 2.70 Å. From it, that site's other neighbours are 1 In at 3.87 Å. One Ge lies 1.00 Å beyond the sheet's outer plane of atoms, bridging two atoms, with 1 Se at 2.44 Å and 1 In at 2.69 Å. The sheet bends by 0.1 Å across the cell.", "Bader_charges_e": ["Se -0.75", "Ge +0.43"], "one_electron_levels_in_the_gap_eV": {"HSE06": ["0.01: filled, 67% on Se, 33% on In", "0.62: filled, 36% on In, 33% on Se, 31% on Ge", "2.22: empty, 43% on Se, 37% on In, 20% on Ge"], "r²SCAN+rVV10 with spin–orbit coupling": ["0.02 (×2): filled", "0.62 (×2): filled", "1.90 (×2): empty"]}, "nearest_atoms": ["Se 0.70 -0.91 3.37", "Ge -0.49 1.18 3.74", "In -2.10 1.07 1.58", "In 1.92 0.68 1.56", "In -0.10 -2.69 1.57", "Se 1.63 3.09 2.75", "Se -2.48 3.54 2.66", "Se 1.94 -3.97 2.69", "Se 4.07 -0.33 2.71", "In -0.33 4.44 1.46", "Se -4.22 -0.19 2.69", "Se -2.21 -3.78 2.74"], "next_states_found": [{"higher_by_eV": {"HSE06": 0.08}, "net_spin_μB": 0, "structure": "One Se lies 0.86 Å outwards and 0.82 Å sideways from a site of Se, with 1 Ge at 2.47 Å and 2 In at 2.67 and 2.73 Å. From it, that site's other neighbours are 1 In at 3.82 Å. One Ge lies 1.54 Å beyond the sheet's outer plane of atoms, with 3 Se at 2.47, 2.58 and 2.72 Å. Of the host's atoms, these have drawn together: In–In from 4.04 to 2.90 Å. Of the host's atoms, these have drawn apart: In–Se from 2.65 to 3.24 Å."}, {"higher_by_eV": {"HSE06": 0.36}, "net_spin_μB": 0, "structure": "One Se lies 1.31 Å outwards and 1.03 Å sideways from a site of Se, with 1 Ge at 2.31 Å and 1 In at 2.63 Å. From it, that site's other neighbours are 2 In at 3.92 Å. One Ge lies 1.13 Å outwards and 1.26 Å sideways from a site of Se, with 1 Se at 2.31 Å and 2 In at 2.97 Å. Around a taken site of Se, In–In has closed from 4.04 to 3.33 Å."}]}, {"charge": -1, "method": "HSE06", "net_spin_μB": 1, "structure": "One Se lies 1.37 Å outwards and 1.23 Å sideways from a site of Se, with 1 Ge at 2.36 Å and 1 In at 2.57 Å. From it, that site's other neighbours are 2 In at 3.94 and 3.96 Å. One Ge lies 0.99 Å outwards and 1.10 Å sideways from a site of Se, with 1 Se at 2.36 Å and 2 In at 2.79 Å. Around a taken site of Se, In–In has closed from 4.04 to 3.53 Å. The sheet bends by 0.2 Å across the cell.", "largest_moments_μB": ["Se 0.22", "Ge 0.22", "In 0.12", "In 0.12"], "Bader_charges_e": ["Se -0.70", "Ge +0.23"], "one_electron_levels_in_the_gap_eV": {"HSE06": ["0.05: up, filled, 65% on Se, 33% on In", "0.09: up, filled, 65% on Se, 35% on In", "0.12: up, filled, 66% on Se, 34% on In", "0.75: up, filled, 39% on In, 32% on Se, 29% on Ge", "1.15: up, filled, 45% on Se, 33% on In, 22% on Ge", "0.08 (×2): down, filled, 65% on Se, 33% on In", "0.15: down, filled, 66% on Se, 33% on In", "0.88: down, filled, 39% on In, 31% on Se, 29% on Ge", "1.99: down, empty, 44% on Se, 39% on In, 17% on Ge"], "r²SCAN+rVV10 with spin–orbit coupling": ["0.07 (×2): filled", "0.11 (×3): filled", "0.15: filled", "0.72: filled", "0.81: filled", "1.15: filled", "1.70: empty"]}, "charge_correction_eV": 0.69, "nearest_atoms": ["Se -0.01 -1.18 4.23", "Ge 0.00 1.14 3.81", "In 1.77 1.24 1.65", "In -1.76 1.24 1.65", "In 0.00 -2.36 1.94", "Se 2.07 3.72 2.71", "Se -2.06 3.72 2.71", "Se -2.16 -3.68 2.78", "Se 2.17 -3.68 2.78", "Se 3.98 0.06 2.75", "Se -3.98 0.06 2.75"], "next_states_found": [{"higher_by_eV": {"HSE06": 0.21}, "net_spin_μB": 1, "structure": "One Se lies 0.87 Å outwards and 0.80 Å sideways from a site of Se, with 1 Ge at 2.48 Å and 2 In at 2.67 and 2.69 Å. From it, that site's other neighbours are 1 In at 3.81 Å. One Ge lies 1.86 Å beyond the sheet's outer plane of atoms, bridging two atoms, with 2 Se at 2.48 and 2.56 Å. Of the host's atoms, these have drawn together: In–In from 4.04 to 2.88 Å. Of the host's atoms, these have drawn apart: In–Se from 2.65 to 3.24 Å."}]}], "lowest_neutral_shapes_of_the_search": [{"method": "r²SCAN+rVV10, roughly, in the small cell", "above_the_lowest_eV": 0.0, "net_spin_μB": 0, "structure": "One Se lies 0.89 Å outwards and 0.75 Å sideways from a site of Se, with 1 Ge at 2.46 Å and 2 In at 2.70 and 2.75 Å. From it, that site's other neighbours are 1 In at 3.54 Å. One Ge lies 1.56 Å beyond the sheet's outer plane of atoms, in a hollow, with 3 Se at 2.46 and 2.65 (×2) Å. Of the host's atoms, these have drawn together: In–In from 4.01 to 3.01 Å."}, {"method": "r²SCAN+rVV10, roughly, in the small cell", "above_the_lowest_eV": 0.01, "net_spin_μB": 0, "structure": "One Se lies 0.90 Å outwards and 0.79 Å sideways from a site of Se, with 1 Ge at 2.46 Å and 2 In at 2.72 Å. From it, that site's other neighbours are 1 In at 3.48 Å. One Ge lies 1.56 Å beyond the sheet's outer plane of atoms, in a hollow, with 3 Se at 2.46 and 2.65 (×2) Å. Around a taken site of Se, In–In has closed from 4.01 to 3.28 Å and In–In has closed from 4.01 to 3.31 Å."}, {"method": "r²SCAN+rVV10, roughly, in the small cell", "above_the_lowest_eV": 0.04, "net_spin_μB": 0, "structure": "One Se lies 0.60 Å outwards and 1.05 Å sideways from a site of Se, with 1 Ge at 2.45 Å and 2 In at 2.64 and 2.70 Å. From it, that site's other neighbours are 1 In at 3.82 Å. One Ge lies 0.91 Å beyond the sheet's outer plane of atoms, bridging two atoms, with 1 Se at 2.45 Å and 1 In at 2.64 Å."}, {"method": "r²SCAN+rVV10, roughly, in the small cell", "above_the_lowest_eV": 0.2, "net_spin_μB": 0, "structure": "One Se lies 0.79 Å outwards and 1.05 Å sideways from a site of Se, with 1 Ge at 2.41 Å and 2 In at 2.71 Å. From it, that site's other neighbours are 1 In at 3.88 Å. One Ge lies 1.15 Å outwards and 1.35 Å sideways from a site of Se, with 1 Se at 2.41 Å and 1 In at 2.63 Å."}], "the_same_neutral_atoms_as_another_defect": {"lower_by_eV": {"HSE06": 0.19, "r²SCAN+rVV10": 0.21}, "method": "HSE06", "net_spin_μB": 0, "structure": "One Se lies 1.37 Å outwards and 0.99 Å sideways from a site of Se, with 1 Ge at 2.27 Å and 1 In at 2.71 Å. From it, that site's other neighbours are 2 In at 4.22 Å. One Ge lies 0.36 Å inwards and 0.43 Å sideways from a site of Se, with 1 Se at 2.27 Å and 3 In at 2.62 (×2) and 2.96 Å. The sheet bends by 0.2 Å across the cell."}, "run_times": ["r²SCAN+rVV10 single point in our DFT code (36 atoms): 12 s on 4 vCPUs (AMD EPYC).", "r²SCAN+rVV10 rough relaxations of the search, up to eight in turn, in our DFT code, 20 runs (37 atoms): 103 to 2,314 s each on 4 vCPUs (AMD EPYC 9755).", "relaxations with a learned potential, and not DFT (37 atoms): 5 s on one shared H100.", "r²SCAN+rVV10 single point in our DFT code, 6 runs (144 to 145 atoms): 79 to 428 s each on 16 vCPUs (AMD EPYC, AMD EPYC 9755, Intel Xeon Platinum 8488C).", "r²SCAN+rVV10 relaxation in our DFT code, 16 runs (145 atoms): 219 to 2,339 s each on 16 vCPUs (AMD EPYC 9755, Intel Xeon 6975P-C).", "HSE06 single point in our DFT code (144 atoms): 15 s on one H200.", "HSE06 relaxation in our DFT code, 21 runs (145 atoms): 14 to 65 s each on one H100.", "r²SCAN+rVV10 search for a lower electronic state in our DFT code, 7 runs (145 atoms): 503 to 1,032 s each on 16 vCPUs (AMD EPYC 9755).", "HSE06 search for a lower electronic state in our DFT code, 8 runs (145 atoms): 48 to 71 s each on one H100.", "screened hybrid single point in our DFT code (144 atoms): 53 s on one H200.", "screened hybrid single point with a search for a lower electronic state in our DFT code, 5 runs (145 atoms): 73 to 213 s each on one H100.", "rev-vdW-DF2 single point in our DFT code (144 atoms): 48 s on 16 vCPUs (AMD EPYC).", "rev-vdW-DF2 relaxation with a search for a lower electronic state in our DFT code, 5 runs (145 atoms): 222 to 800 s each on 16 vCPUs (AMD EPYC 9755).", "r²SCAN+rVV10 spin–orbit single point in our DFT code (144 atoms): 18 s on one H200.", "r²SCAN+rVV10 spin–orbit single point with a search for a lower electronic state in our DFT code, 4 runs (145 atoms): 18 to 55 s each on one H100."]}